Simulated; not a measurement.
{"formula": "Bi4Ti3O12", "space_group": "Pc", "property": "surface energy and band edges", "of": {"face": "(1 0 0)", "terminations": ["O, with Ti at 0.25 Å beneath it as cut", "O, with Bi at 0.33 Å beneath it as cut"]}, "method": {"name": "r²SCAN on a slab", "program": "dft"}, "notes": ["The cut breaks 6.8 Bi–O (2.43 Å) and 6.8 Ti–O (1.97 Å) bonds per nm², for the two new faces together.", "The slab's two sides differ, so its energy and stress are their means, and any pair of numbers is in the order of the terminations.", "The slab is bare and stoichiometric. A learned potential (PET-OMat) chose its cut.", "The values leave out spin–orbit coupling.", "The remaining notes are on the crystal's structure and ground state.", "With spin–orbit coupling a gap in r²SCAN is usually too narrow, so it needn't be nearer the real one than the gap without."], "caution": "Some of these results are doubtful; see the notes after them.", "values": {"mean_surface_energy_J_per_m2": null, "ionisation_energy_eV": null, "electron_affinity_eV": null}, "structure": {"cell": {"a": 16.789, "b": 5.41, "c": 5.464, "beta": 99.33}, "sites": [["Bi", "2a", 0, 0.227, 0], ["Bi", "2a", 0.154, 0.2712, 0.5815], ["Bi", "2a", 0.4459, 0.2464, 0.7437], ["Bi", "2a", 0.7114, 0.25, 0.8803], ["Ti", "2a", 0.3225, 0.2508, 0.2317], ["Ti", "2a", 0.5814, 0.2524, 0.3573], ["Ti", "2a", 0.8346, 0.252, 0.49], ["O", "2a", 0.0782, 0.4896, 0.8176], ["O", "2a", 0.0784, 0.01, 0.3177], ["O", "2a", 0.2183, 0.3041, 0.1861], ["O", "2a", 0.3347, 0.0352, 0.5378], ["O", "2a", 0.3584, 0.4838, 1.0006], ["O", "2a", 0.4656, 0.1856, 0.348], ["O", "2a", 0.5661, 0.4633, 0.6677], ["O", "2a", 0.6004, 0.0267, 0.1244], ["O", "2a", 0.6983, 0.3229, 0.4671], ["O", "2a", 0.8001, 0.0282, 0.2177], ["O", "2a", 0.8276, 0.4515, 0.8026], ["O", "2a", 0.9397, 0.191, 0.5527]], "relaxed_in": "r²SCAN", "starting_structure": "a calculated one from the Materials Project", "slab": {"atoms": 76, "thickness_A": 33.1, "surface_cell": {"a": 5.41, "b": 5.46, "gamma": 90.0}}}, "ground_state": {"method": "r²SCAN", "program": "dft", "energy_above_hull_meV_per_atom": 0, "magnetic_order": "none"}, "notes_on_the_results": {"notes": ["As cut, the slab has an electric field inside, from a polar cut or from charge that passes between its sides, and it wasn't relaxed. Another termination of this face needn't have one. Such a field tilts a slab's levels, and makes its energy depend on its thickness. So its figures are unreliable, and none is given as a value.", "The remaining notes are on the crystal's structure and ground state.", "The ground state's band edges weren't searched for again with spin–orbit coupling, so its gap with that may be too wide.", "Without spin–orbit coupling, a wide gap in r²SCAN of an oxide of Bi is typically within about 10% of the measured edge of absorption."], "on_the_method": {"known_error": "None applies, since it gives no value."}}, "run_times": {"this_property": ["The learned potential PET-OMat, first guess at the structure, which DFT may not use (38 atoms): 11 s on 4 vCPUs (Intel Xeon).", "The learned potential PET-OMat, screening and relaxations of candidate slabs, 7 runs: from 9 s (at most 128 atoms) to 9.6 min (at most 128 atoms, 12 faces) on 16 vCPUs (AMD EPYC), summing to 28 min.", "r²SCAN single point, 26 runs: from 18 s (76 atoms, 3 k-points, cell with vacuum) to 8.8 min (38 atoms, 520 k-points) on 16 vCPUs, summing to 69 min.", "r²SCAN single point (38 atoms, 27 k-points): 52 s on 4 vCPUs (AMD EPYC).", "r²SCAN single point, 4 runs (cell with vacuum): from 11 min (190 atoms, 32 k-points) to 15 min (228 atoms, 24 k-points) on 32 vCPUs (AMD EPYC), summing to 52 min.", "r²SCAN relaxation in a fixed cell, 6 runs (3 k-points, cell with vacuum): from 53 s (76 atoms, 10 steps) to 6.4 min (228 atoms, 10 steps) on 16 vCPUs (AMD EPYC), summing to 14 min.", "r²SCAN single point with band energies, 4 runs: from 23 s (38 atoms, 30 k-points, bands at 1 k-point) to 7.4 min (228 atoms, 3 k-points, bands at 11 k-points, cell with vacuum) on 16 vCPUs (AMD EPYC), summing to 15 min.", "r²SCAN single point with band energies (38 atoms, 18 k-points, bands at 1 k-point): 35 s on 4 vCPUs (AMD EPYC).", "HSE06 single point with band energies (38 atoms, 30 k-points, bands at 4 k-points): 99 s on 32 vCPUs (AMD EPYC).", "HSE06 single point, 2 runs (76 atoms, 3 k-points, cell with vacuum): 26 to 28 min each on 16 vCPUs (AMD EPYC).", "Together these used 77 vCPU-hours.", "These runs were for 10 cuts of its faces together."]}}